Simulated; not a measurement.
{"formula": "Ba2InPbP", "space_group": "P2_1/m", "property": "Bader charges", "method": {"name": "r²SCAN+rVV10, with Bader's analysis of the density", "program": "our DFT code", "known_error": "In our tests on over 100 crystals, our DFT code's and VASP's mean charges of an element differed by 0.01 e in the median, and by about 0.3 e at most, in perchlorates, where our DFT code's match a calculation with all the electrons."}, "notes": ["A Bader charge is not an oxidation state: in a salt it's usually smaller, and in an alloy it also counts how the atoms share the space.", "Our own script averages the atoms' charges, and gives any maximum of the density on a bond between two like atoms of a non-metal or metalloid to those atoms.", "Electrons between the atoms, as in an electride, count as an atom's unless the density has a maximum there.", "The values leave out spin–orbit coupling."], "caution": "The crystal's structure or ground state is in some doubt; see the notes after the results.", "structure": {"cell": {"a": 8.096, "b": 4.768, "c": 9.991, "beta": 106.52}, "sites": [["Ba", "2e", 0.1807, 0.25, 0.3908], ["Ba", "2e", 0.2299, 0.25, 0.9743], ["In", "2e", 0.519, 0.25, 0.7298], ["Pb", "2e", 0.6904, 0.25, 0.3037], ["P", "2e", 0.8388, 0.25, 0.8264]], "relaxed_in": "r²SCAN+rVV10", "starting_structure": "a calculated one from the Alexandria database"}, "values": {"mean_charges_e": {"Ba": 1.31, "In": 0.01, "Pb": -1.07, "P": -1.56}, "mean_basin_volumes_Å3": {"Ba": 31.4, "In": 32.0, "Pb": 52.5, "P": 37.6}}, "ground_state": {"method": "r²SCAN+rVV10", "program": "our DFT code", "energy_above_hull_meV_per_atom": 32, "magnetic_order": "none"}, "notes_on_the_results": {"notes": ["The remaining notes are on the crystal's structure and ground state.", "The ground state's bands, in r²SCAN+rVV10, touch or overlap only slightly, and that functional can close a real gap.", "Spin–orbit coupling takes the ground state's density of states at the Fermi level from 0.03 to 0.07 per eV per atom."]}, "run_times": {"this_property": ["Our DFT code, r²SCAN+rVV10 single point with Bader charges (10 atoms, 240 k-points): 13 s on 16 vCPUs (Intel Xeon)."]}}